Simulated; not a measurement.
{"formula": "K2PbO3", "space_group": "P6_3/mcm", "property": "dielectric response", "method": {"name": "r²SCAN perturbation theory, at 0 K", "program": "dft", "known_error": "In our tests of r²SCAN on salts of Pb or Bi, without spin–orbit coupling, the static permittivity was typically 17% from the measured one and up to 68% (12 crystals), and no electronic permittivity under 10 was compared with a measurement."}, "notes": ["The indices and the reflectance, at normal incidence, hold well below the gap and above the vibrations, and the polarisability is by Clausius and Mossotti's relation. A single permittivity is a mean over directions, and the single index and the reflectance follow from the mean electronic permittivity. The principal indices are listed lowest first, and the birefringence is their spread.", "Tensors have x along a and y in the plane of a and b, and a Born tensor is that of the atom at its site's listed position, with a row for each direction of the field. An element's sites are numbered in the structure's order.", "The listed frequencies are harmonic, at Γ and transverse, with each degenerate set given once. Stability away from Γ wasn't calculated.", "The remaining notes are on the crystal's structure and ground state.", "The measured crystal that matches it was made under high pressure, and may be only metastable at normal pressure.", "The gap in r²SCAN is typically 20 to 30% too narrow, by our tests."], "caution": "The crystal's structure or ground state is in some doubt; see the notes after the results.", "values": {"static_permittivity": 11.0, "electronic_permittivity": 4.04, "ionic_permittivity": 6.92, "refractive_index": 2.01, "principal_refractive_indices": [1.85, 2.084, 2.084], "birefringence": 0.234, "reflectance_below_the_gap": 0.112, "electronic_polarisability_Å3_per_formula_unit": 11.7, "static_permittivity_tensor": [[12.1, 0, 0], [0, 12.1, 0], [0, 0, 8.63]], "electronic_permittivity_tensor": [[4.34, 0, 0], [0, 4.34, 0], [0, 0, 3.42]], "born_charges_e": [{"site": "K1", "mean": 1.08, "tensor": [[1.25, 0, 0], [0, 1.25, 0], [0, 0, 0.73]]}, {"site": "K2", "mean": 1.24, "tensor": [[0.94, 0, 0], [0, 1.11, 0], [0, 0, 1.65]]}, {"site": "Pb", "mean": 3.84, "tensor": [[4.6, 0, 0], [0, 4.6, 0], [0, 0, 2.31]]}, {"site": "O", "mean": -2.08, "tensor": [[-1.7, 0, 0.05], [0, -2.81, 0], [0.2, 0, -1.72]]}], "infrared_active_frequencies_cm-1": [102, 103, 151, 194, 198, 283, 291, 332, 363, 375], "permittivity_that_each_adds": [0.14, 0.51, 0.22, 0.52, 0.0, 4.71, 0.0, 0.05, 0.7, 0.06], "other_optical_frequencies_cm-1": [36, 81, 89, 90, 98, 121, 133, 134, 140, 144, 146, 167, 171, 178, 180, 184, 189, 254, 261, 279, 292, 303, 318, 319, 322, 328, 363, 387, 388, 435, 441, 454, 454, 469, 477, 482], "highest_polar_longitudinal_frequency_cm-1": 473}, "structure": {"cell": {"a": 6.014, "c": 12.405}, "sites": [["K", "2b", 0, 0, 0], ["K", "6g", 0.3113, 0, 0.25], ["Pb", "4d", "1/3", "2/3", 0], ["O", "12k", 0.3867, 0, 0.6001]], "relaxed_in": "r²SCAN", "starting_structure": "a measured one from the Crystallography Open Database"}, "ground_state": {"method": "r²SCAN", "program": "dft", "energy_above_hull_meV_per_atom": 0, "magnetic_order": "none"}, "notes_on_the_results": {"notes": ["Of the 6.92 that the ions add to the mean permittivity, 4.71 comes from the vibration at 283 cm⁻¹ (kinetic energy 83% O) and 0.70 from that at 363 cm⁻¹ (82% O and 17% Pb). The lowest vibration that adds 0.1 or more is at 102 cm⁻¹ (80% K and 19% Pb), and adds 0.14. The polar vibrations' mean frequency, weighted by what each adds and taken over inverse squares, is 215 cm⁻¹.", "The lowest optical vibration's kinetic energy is 78% Pb and 14% O, and the highest one's 96% O.", "The structure's symmetry forbids piezoelectricity.", "The remaining notes are on the crystal's structure and ground state.", "Learned potentials relaxed some other structures of this formula and put them higher, and DFT didn't calculate them, so one may still be lower."]}, "run_times": {"this_property": ["r²SCAN DFPT Γ-point phonons, permittivity and Born charges with their ground state (24 atoms, 75 k-points, further k-points of its own for the field's response): 70 s on 16 vCPUs (AMD EPYC)."]}}